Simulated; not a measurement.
{"formula": "IrCuGa", "space_group": "P-6m2", "property": "electric field gradients and quadrupole couplings", "method": {"name": "r²SCAN", "program": "dft", "known_error": "These runs use's own PAW data, which differ from the ground state's."}, "notes": ["The gradients are for atoms at rest. Vzz is the tensor's principal value of largest size. A coupling is the size of eQVzz/h, for the isotope's tabulated quadrupole moment Q (Stone, IAEA, INDC(NDS)-0833, 2021).", "Spin–orbit coupling is left out, which can move the gradients at and beside Ir. In our tests it moved some heavy elements' by next to nothing, and Bi's in Bi₂Se₃ by over half."], "caution": "Some of these results are doubtful; see the notes after them.", "structure": {"cell": {"a": 4.068, "c": 2.77}, "sites": [["Ir", "1a", 0, 0, 0], ["Cu", "1d", "1/3", "2/3", 0.5], ["Ga", "1f", "2/3", "1/3", 0.5]], "relaxed_in": "r²SCAN", "starting_structure": "a calculated one from the Alexandria database"}, "values": {"sites": {"Ir": {"Vzz_1e21_V_per_m2": -18.9, "asymmetry": 0.0, "Vzz_axis": "along c (towards a neighbouring Ir)", "isotope": "191Ir", "quadrupole_coupling_size_MHz": 372, "highest_NQR_line_MHz": 186}, "Cu": {"Vzz_1e21_V_per_m2": 0.04, "asymmetry": 0.0, "isotope": "63Cu", "quadrupole_coupling_size_MHz": 0.22, "highest_NQR_line_MHz": 0.11}, "Ga": {"Vzz_1e21_V_per_m2": 7.43, "asymmetry": 0.0, "isotope": "69Ga", "quadrupole_coupling_size_MHz": 30.7, "highest_NQR_line_MHz": 15.4}}}, "ground_state": {"method": "r²SCAN", "program": "dft", "energy_above_hull_meV_per_atom": 108, "magnetic_order": "none"}, "notes_on_the_results": {"notes": ["By Löwdin's projections in the DFT code, Ir's d orbitals hold 8.19 electrons, and dxy + dx²−y² − (dxz + dyz)/2 − dz² is +0.19, with z along the axis of Vzz. These counts move charge from anions to cations, so they compare only between sites with like neighbours, and to about 0.03 electron. A positive imbalance makes Vzz more positive, but uneven p orbitals, which aren't counted, often outweigh it.", "The gradient at Ir is less sure than the known error says.", "At Cu and Ga, a coarser mesh of k-points may change the gradient by up to a quarter, or by 0.04 × 10²¹ V/m² where it is small.", "The remaining notes are on the crystal's structure and ground state.", "The crystal's relaxation began in space group P3m1 with 3 atoms in the primitive cell, and ended within 0.03 Å of the higher symmetry of space group P-6m2."]}, "run_times": {"this_property": ["r²SCAN single point with electric field gradients (3 atoms, 31,360 k-points): 1.9 min on 4 vCPUs (Intel Xeon).", "r²SCAN single point with electric field gradients on a coarser k-mesh as a check (3 atoms, 11,600 k-points): 25 s on 4 vCPUs (Intel Xeon).", "r²SCAN single point (3 atoms, 6,144 k-points): 24 s on 4 vCPUs (Intel Xeon).", "Together these used 11 vCPU-minutes."]}}